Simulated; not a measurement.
{"formula": "Ba6IrPdAu2", "space_group": "R3", "property": "Mössbauer parameters", "of": {"nucleus": "197Au"}, "method": {"name": "r²SCAN", "program": "dft", "known_error": "Those of linear gold(I) were 11 to 38% too small, and those of square-planar gold(III) up to 1.9 mm/s off, most of all where the measured one is near zero."}, "notes": ["Spin–orbit coupling is left out, which can move the gradients at and beside Ir and Au. In our tests it moved some heavy elements' by next to nothing, and Bi's in Bi₂Se₃ by over half.", "The line was fitted to shifts from −1.47 to +2.45 mm/s, so one outside that range may be further off."], "values": {"sites": {"Au1": {"isomer_shift_mm_per_s": null, "quadrupole_splitting_mm_per_s": -0.8, "Vzz_1e21_V_per_m2": -7.55, "asymmetry": 0, "Vzz_axis": "along c"}, "Au2": {"isomer_shift_mm_per_s": null, "quadrupole_splitting_mm_per_s": -0.6, "Vzz_1e21_V_per_m2": -5.68, "asymmetry": 0, "Vzz_axis": "along c"}}}, "structure": {"cell": {"a": 7.98, "c": 22.334}, "sites": [["Ba", "9b", 0.0059, 0.3649, 0], ["Ba", "9b", 0.0362, 0.6868, 0.8383], ["Ir", "3a", 0, 0, 0.2566], ["Pd", "3a", 0, 0, 0.7555], ["Au", "3a", 0, 0, 0.0718], ["Au", "3a", 0, 0, 0.5759]], "relaxed_in": "r²SCAN", "starting_structure": "a calculated one from the Alexandria database"}, "ground_state": {"method": "r²SCAN", "program": "dft", "energy_above_hull_meV_per_atom": null, "magnetic_order": "none"}, "notes_on_the_results": {"notes": ["The parameters are for atoms at rest. Velocities are for the γ ray of 77.3 keV. The splitting has the sign of eQVzz, for the ground level's tabulated quadrupole moment Q of +547 mb (Stone, IAEA, INDC(NDS)-0833, 2021). A site's number counts its element's sites in the structure's order.", "At Au1 the isomer shift comes out as +8.59 mm/s.", "At Au2 the isomer shift comes out as +8.72 mm/s.", "By Löwdin's projections in the DFT code, Au1's d orbitals hold 9.73 electrons, and dxy + dx²−y² − (dxz + dyz)/2 − dz² is 0.00, with z along the axis of Vzz; Au2's d orbitals hold 9.72 electrons, and dxy + dx²−y² − (dxz + dyz)/2 − dz² is −0.01, with z along the axis of Vzz. These counts move charge from anions to cations, so they compare only between sites with like neighbours, and to about 0.03 electron. A positive imbalance makes Vzz more positive, but uneven p orbitals, which aren't counted, often outweigh it.", "The isomer shift is against a source in Pt, from the density at the nucleus by a straight line that is fitted to the measured shifts of 12 sites. It misses those by nearly a fifth of their range, so the shift isn't given as a value.", "The remaining notes are on the crystal's structure and ground state.", "We don't give the energy above the hull, which is in doubt."]}, "run_times": {"this_property": ["r²SCAN single point with electric field gradients (10 atoms, 11×11×11 k-mesh): 5.3 min on 16 vCPUs (Intel Xeon).", "r²SCAN single point with electric field gradients on a coarser k-mesh as a check (10 atoms, 448 k-points): 3.7 min on 4 vCPUs (Intel Xeon).", "r²SCAN single point (10 atoms, 245 k-points): 21 s on 16 vCPUs (AMD EPYC).", "Together these used 1.8 vCPU-hours."]}}